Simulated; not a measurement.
{"formula": "Mg3HgS4", "space_group": "P-43m", "property": "second-order optical susceptibility", "method": {"name": "r²SCAN perturbation theory to third order, for the electrons at low frequency with the ions held", "program": "The DFT code, with our own scripts for the figures over directions", "known_error": "In our tests on 17 crystals with gaps over 1.5 eV in r²SCAN, a main entry was typically 15% from the one measured with infrared light and at worst 3 times it, in NaNO₂, and small entries were far rougher."}, "notes": ["The response has local fields but no excitons, and keeps r²SCAN's own gap, which is about 2.4 eV on its k-mesh, though a mesh can miss the band edges.", "d is half of χ⁽²⁾, in Voigt's notation with x, y and z along a, b and c. Symmetry, and Kleinman's at low frequency, gives the entries that aren't listed, and all change sign in the inverted crystal.", "A powder's d is Kurtz and Perry's root mean square over orientations, which ignores phase matching. The largest d is a size, without its sign.", "A direction in square brackets is a lattice vector's.", "The tests that give the known error had no compound of Hg.", "The values leave out spin–orbit coupling.", "The remaining notes are on the crystal's structure and ground state.", "The gap in r²SCAN is typically 20 to 30% too narrow, by our tests."], "structure": {"cell": {"a": 5.724}, "sites": [["Mg", "3c", 0, 0.5, 0.5], ["Hg", "1a", 0, 0, 0], ["S", "4e", 0.2587, 0.2587, 0.2587]], "relaxed_in": "r²SCAN", "starting_structure": "a calculated one, made by putting other elements into a structure from the Materials Project or the Crystallography Open Database and relaxing it with the learned potential PET-OMat"}, "values": {"powder_d_pm_per_V": 6.58, "largest_d_with_pump_and_harmonic_polarised_alike_pm_per_V": 8.99, "light_polarised_for_that_d": "along [111]", "d_pm_per_V": {"d14": 7.78}, "refractive_index": 2.15, "miller_ratio_pm_per_V": 0.139}, "ground_state": {"method": "r²SCAN", "program": "dft", "energy_above_hull_meV_per_atom": 34, "magnetic_order": "none"}, "notes_on_the_results": {"notes": ["Miller's ratio is the powder's d over the cube of the mean linear susceptibility. The run bounds its own numerical error at 0.01 pm/V in an entry of d."]}, "run_times": {"this_property": ["r²SCAN DFPT Raman tensors and χ⁽²⁾ with their ground state (8 atoms, 4×4×4 k-mesh, 5×5×5 k-mesh for the density and further k-points of its own for the field's response): 34 s on 16 vCPUs (AMD EPYC)."]}}